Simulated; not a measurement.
{"step": "IrCp(CO)2* + O* → Ir(CO)2* + cyclo[CH(O)CHCHCHCH]*", "abbreviations": {"Cp": "cyclopentadienyl, C5H5"}, "face": "Ir(111)", "about": "Part of a network of reactions for the thermal atomic layer deposition of Ir on itself. The slab was cut from the crystal at rev-vdW-DF2's lattice (a = 3.859 Å), and is 11.1 Å thick, with its lowest 67% of atoms held. In rev-vdW-DF2's tests of this slab with Cl, CO and an adatom, a finer k-mesh than the energies' moved an energy of adsorption by up to 0.02 eV (1.0%), a wider cell (where the site was the same) by 0.05 eV (2.3%), and more held layers by 0.06 eV (2.9%), where the percentages are of those energies' mean size.", "method": "Plane-wave PAW DFT in our DFT code. rev-vdW-DF2 made the structures and vibrations, from starts that learned potentials proposed, and r²SCAN+rVV10, optB88-vdW and RPBE are single points on those structures. optB88-vdW is close kin to rev-vdW-DF2, so their agreement shows little, and RPBE has no dispersion, so it binds large fragments too weakly. A star marks what is adsorbed. Each fragment is alone in its cell on a clean face, where a film that grows is crowded and rough. Energies are electronic, with no zero-point energy unless they say so. The slab is Ir150, with its lowest 100 atoms held, in a cell of 1.61 nm² by 27.5 Å, with a dipole correction. Its k-mesh is 2×2 shifted for structures and 3×3 shifted for energies, which are extrapolated from a Gaussian smearing of 0.2 eV. Each energy had a search for lower electronic states. rev-vdW-DF2's also tested for a magnet, and the other methods have spin only where it found one. Wavenumbers are with the slab held still, so by the reduced mass the stretch of a bond to one of its atoms is too low, by up to about half where that atom is much the lighter. Reactants and products are each at their lowest found, and apart, from runs that aren't among those timed here. For a metal complex that any cycle doses, a whole silane, H2, O2, O3 and N2O, that is only among the forms in which it lands from the gas. Atoms count as bonded within 1.22 times the sum of their covalent radii plus 0.1 Å, and hollows of different stacking aren't told apart.", "search": "The learned potential PET-MAD began 32 scans, and refined the lowest, which it also tried at 24 other places. Another learned potential climbed from 32 copies of the lowest tops. DFT tried 1 of the lowest paths, and a lower one may exist. Moves between sites and conformers are taken to be faster than the step. One calculator jumped between all these structures, which is the likely cause of any warning on its trajectory's energy.", "known_errors": ["Against 15 barriers of small molecules on Ru, Rh, Ir and NiAl, derived from measurements (three are those of functionals that match molecular beams, one of them RPBE), the mean absolute error was 0.41 eV (46% of the mean size) in rev-vdW-DF2, 0.50 (55%) in r²SCAN+rVV10, 0.35 (39%) in optB88-vdW and 0.16 (18%) in RPBE. On average rev-vdW-DF2 put the 7 from the gas 0.56 eV (77%) too low, the 5 splittings on the surface 0.29 eV (31%) too low and the 3 recombinations 0.28 eV (22%) too high. In rev-vdW-DF2, 29 differences between them of over 0.2 eV (0.87 on average) were 58% off, and 86% had the right sign. So rev-vdW-DF2 missed our pass mark (0.2 eV and 25%, with differences under 50% off and 85% right in sign). RPBE met it. Trends between faces are barely tested. No measured case had a halogen, a precursor or a large ligand, or was on Mo or a silicide.", "In all 26 whole reactions that were checked against tabulated enthalpies (of metal halides, carbonyls and RuO₄), all four methods put the way from the gaseous precursor to the film too far uphill, by a mean 1.6 to 1.9 eV a molecule (47% to 57% of the mean size). Their spread doesn't show this error, and how it's shared among the steps is unknown.", "A random 162 steps were searched again on PET-MAD alone, about three times as hard and from another seed. In rev-vdW-DF2 its top was over 0.1 eV lower (about 14% of a typical barrier) in 24, and that much higher in 11. Only 10 of the lower ones were converged saddles that lead to the products, and those were at most 0.5 eV lower.", "As a test of the program alone, VASP made r²SCAN+rVV10 single points on the same structures for 1099 steps of smaller fragments without spin. Its barriers differed from our DFT code's by a mean 0.004 eV (0.6% of their mean size), and by at most 0.03."], "outcome": "The top is a saddle that was converged on DFT's forces, with a negative curvature along its mode. DFT relaxations from its two sides gave the structures before and after it. Those could stop at 0.05 eV/Å, so either may be a shelf and no true minimum. It's the highest point of a path of several stages, not all of which DFT followed.", "top_above_the_reactants_eV": {"rev-vdW-DF2": 1.47, "r²SCAN+rVV10": 1.61, "optB88-vdW": 1.35, "RPBE": 1.31, "range": "0.30 eV, 21% of their mean size (0.26 eV without RPBE)"}, "reaction_energy_eV": {"rev-vdW-DF2": 0.22, "r²SCAN+rVV10": 0.27, "optB88-vdW": 0.17, "RPBE": -0.07, "range": "0.34 eV, 186% of their mean size (0.10 eV without RPBE)", "signs": "differ, but only by RPBE's"}, "rates": {"about": "By transition-state theory, at kT/h over the highest in free energy of the top and the two sides, with no tunnelling, diffusion or count of equivalent paths. Where two fragments meet, a constant is per site, and is to be multiplied by both coverages. The adsorbate's atoms vibrate harmonically on a rigid slab, with imaginary modes and those under 50 cm⁻¹ raised to that, which understates the entropy of what is loosely bound.", "°C": [200, 300, 400], "forward": {"rev-vdW-DF2_zero_point_change_to_the_top_eV": 0.02, "rev-vdW-DF2_prefactor_over_the_top_at_300_°C_per_s": "3.5e+13", "log10_rate_constant_per_s": {"rev-vdW-DF2": [-2.3, 0.5, 2.4], "r²SCAN+rVV10": [-3.8, -0.7, 1.4], "optB88-vdW": [-1.0, 1.5, 3.4], "RPBE": [-0.6, 1.9, 3.7], "range": [3.2, 2.6, 2.3], "range_without_RPBE": [2.8, 2.2, 2.0]}}, "backward": {"rev-vdW-DF2_zero_point_change_to_the_top_eV": -0.04, "rev-vdW-DF2_prefactor_over_the_top_at_300_°C_per_s": "7.2e+12", "log10_rate_constant_per_s": {"rev-vdW-DF2": [-0.1, 2.2, 3.8], "r²SCAN+rVV10": [-1.1, 1.4, 3.2], "optB88-vdW": [0.6, 2.8, 4.4], "RPBE": [-1.5, 1.0, 2.8], "range": [2.1, 1.8, 1.6], "range_without_RPBE": [1.7, 1.4, 1.2]}}}, "in_rev-vdW-DF2": {"apart": {"IrCp(CO)2*": "Ir to 3 Ir; C to 1 Ir (×5)", "O*": "O to 3 Ir", "Ir(CO)2*": "Ir to 3 Ir", "cyclo[CH(O)CHCHCHCH]*": "O to 1 Ir; C to 1 Ir (×4)"}, "along_the_path": {"before": {"eV_against_the_top_on_the_structures_mesh": -0.65, "parting_Ir1–C8_Å": 2.14, "forming_C10–O16_Å": 1.45, "bonded": "Ir to 3 Ir; C to 1 Ir (×3); O to 2 Ir"}, "top": {"eV_against_the_top_on_the_structures_mesh": 0.0, "parting_Ir1–C8_Å": 2.52, "forming_C10–O16_Å": 1.44, "bonded": "Ir to 3 Ir; C to 1 Ir (×2); O to 2 Ir"}, "after": {"eV_against_the_top_on_the_structures_mesh": -0.32, "parting_Ir1–C8_Å": 3.53, "forming_C10–O16_Å": 1.47, "bonded": "Ir to 3 Ir; C to 1 Ir (×2); O to 2 Ir"}}, "at_the_top": {"bonds_to_the_slab_Å": {"Ir1–Ir(s)": [2.59, 2.62, 2.88], "C2–Ir(s)": [2.14], "C4–Ir(s)": [2.2], "O16–Ir(s)": [2.08, 2.31]}, "own_bonds_Å": {"C2–C4": 1.5, "C4–C6": 1.43, "C6–C8": 1.41, "C2–C10": 1.56, "C8–C10": 1.55, "Ir1–C12": 1.89, "C12–O13": 1.16, "Ir1–C14": 1.88, "C14–O15": 1.16, "C10–O16": 1.44}, "bader_charge_e": -0.38, "bader_charges_e": {"Ir1": 0.41, "C2": -0.11, "C4": -0.1, "C6": -0.02, "C8": -0.1, "C10": 0.47, "C12": 0.96, "O13": -1.1, "C14": 0.94, "O15": -1.1, "O16": -0.91}, "work_function_eV": {"clean": 5.75, "with_it": 5.18}, "d_band_centre_of_the_bonded_atoms_when_clean_eV": -2.13, "largest_move_of_a_slab_atom_Å": 0.12, "wavenumbers_cm-1": "166i 39 54 57 63 79 82 123 135 147 209 310 359 399 403 430 466 470 476 487 498 558 577 638 729 782 810 839 890 908 930 970 999 1035 1059 1174 1224 1243 1253 1320 1380 1967 2011 2922 2976 3013 3074 3107", "structure_Å": "Ir1 0.00 0.00 2.16; C2 4.53 0.96 2.14; H3 5.42 1.26 2.72; C4 4.25 -0.52 2.19; H5 5.06 -1.21 2.43; C6 2.97 -0.74 2.80; H7 2.63 -1.73 3.10; C8 2.29 0.47 3.08; H9 1.75 0.56 4.03; C10 3.23 1.63 2.67; H11 3.44 2.27 3.55; C12 -0.89 1.26 3.24; O13 -1.47 2.04 3.88; C14 -0.17 -1.49 3.29; O15 -0.36 -2.42 3.95; O16 2.61 2.50 1.71; Ir(s) -1.76 -0.97 0.10; Ir(s) 0.97 -1.04 0.00; Ir(s) -0.44 1.43 0.01; Ir(s) 5.03 1.35 0.10; Ir(s) 3.68 -1.02 0.12; Ir(s) 2.27 1.41 -0.03; Ir(s) 3.68 3.72 0.06"}}, "notes": ["Whatever has over nine atoms other than H is in a wider cell than the rest. Each energy is taken against its own cell's clean slab."], "doubts": ["Some of these results are doubtful; see the notes after them."], "notes_on_the_results": {"doubts": ["IrCp(CO)2* has a ring that lies on the slab, and holds its Ir by only one carbon, so it's well on the way to splitting."]}, "run_times": ["a search for a fragment's poses with the learned potential PET-MAD (165 atoms): 2,507 s on 16 vCPUs (AMD EPYC).", "a search for a step's saddles with the learned potential PET-MAD (166 atoms): 5,718 s on 16 vCPUs (AMD EPYC).", "rev-vdW-DF2 search for a saddle and its ends in our DFT code, with the learned potential PET-MAD choosing the steps (166 atoms): 1,709 s on 16 vCPUs (AMD EPYC).", "rev-vdW-DF2 relaxation of a slab in our DFT code (150 atoms): 177 s on 16 vCPUs (AMD EPYC).", "a run of our DFT code that needed more memory, 2 runs (150 to 166 atoms): 240 to 374 s each on 16 vCPUs (AMD EPYC).", "rev-vdW-DF2 single point on a slab in our DFT code, with a search for lower electronic states, 2 runs (150 to 166 atoms): 639 to 980 s each on 32 vCPUs (AMD EPYC, Intel Xeon).", "r²SCAN+rVV10 single point on a slab in our DFT code, with a search for lower electronic states, 2 runs (150 to 166 atoms): 447 to 950 s each on 16 vCPUs (AMD EPYC).", "optB88-vdW single point on a slab in our DFT code, with a search for lower electronic states, 2 runs (150 to 166 atoms): 182 to 392 s each on 16 vCPUs (AMD EPYC).", "RPBE single point on a slab in our DFT code, with a search for lower electronic states, 2 runs (150 to 166 atoms): 120 to 300 s each on 16 vCPUs (AMD EPYC).", "rev-vdW-DF2 single point on a slab in our DFT code, with a search for lower electronic states (150 atoms): 62 s on 16 vCPUs (AMD EPYC).", "searches for saddles and their ends with a learned potential, and not DFT (166 atoms): 8 s on one shared H100.", "rev-vdW-DF2 force constants of an adsorbate by finite differences in our DFT code, 3 runs (166 atoms): 2,292 to 2,723 s each on 16 vCPUs (AMD EPYC, Intel Xeon)."]}